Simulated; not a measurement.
{"formula": "LiGeSbF6", "space_group": "P3", "property": "band gap", "method": {"name": "HSE06, without phonons or spin–orbit coupling, but for the values that name the coupling", "program": "dft"}, "notes": ["HSE06's band edges were sought on its k-mesh, at points where the ground state's bands lie at or near their edges, and where its own levels pointed to a narrower gap. So a place that symmetry doesn't fix is usually taken from those bands, and is only rough.", "The change that spin–orbit coupling makes to the gap is from HSE06 made self-consistent with it.", "Coordinates of k are in the reciprocal axes of the conventional cell."], "structure": {"cell": {"a": 5.598, "c": 4.537}, "sites": [["Li", "1a", 0, 0, 0], ["Ge", "1b", "1/3", "2/3", 0.4847], ["Sb", "1c", "2/3", "1/3", 0.0482], ["F", "3d", 0.1313, 0.3593, 0.233], ["F", "3d", 0.3536, 0.2086, 0.7788]], "relaxed_in": "r²SCAN+rVV10", "starting_structure": "a calculated one from the Alexandria database"}, "values": {"band_gap_eV": 5.35, "gap_type": "indirect", "valence_top_at": "near k = (0.66, −0.31, 0.35)", "conduction_bottom_at": "K", "least_direct_gap_eV": 5.51, "least_direct_gap_at": "near k = (0.67, −0.33, 0.04)", "band_gap_with_spin_orbit_eV": 5.19, "least_direct_gap_with_spin_orbit_eV": 5.35}, "ground_state": {"method": "r²SCAN+rVV10", "program": "dft", "energy_above_hull_meV_per_atom": 61, "band_gap_eV": 4.53, "band_gap_with_spin_orbit_eV": 4.37, "magnetic_order": "none"}, "notes_on_the_results": {"on_the_method": {"known_error": "In our tests on ten ionic halides to which it gave 4 to 6 eV, HSE06 was 1.1 to 2.6 eV narrower than the measured band gap."}}, "run_times": {"this_property": ["HSE06 single point with band energies, 2 runs (9 atoms): 10 s (36 k-points, bands at 4 k-points) and 16 s (4×4×4 k-mesh, bands at 3 k-points) on 16 vCPUs (AMD EPYC).", "HSE06+SOC single point with band energies (9 atoms, 36 k-points, bands at 4 k-points): 73 s on 16 vCPUs (AMD EPYC).", "Together these used 26 vCPU-minutes."]}}